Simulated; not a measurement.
{"formula": "AgCu2PSe4", "space_group": "I-42m", "property": "point defect", "of": {"defect": "Mg on Cu's site"}, "method": {"name": "r²SCAN supercell at one k-point, searched from several starting structures in PBEsol, corrected for its size, and set against HSE06's band edges", "program": "VASP 6.6.1, with our DFT code for the band edges and the permittivity, and pydefect 0.10.1 for the correction", "known_error": "Twenty donors' levels were 0.15 eV from measured ones on average, but the seven deeper than 0.1 eV were 0.4 off and the worst 1.4; formation energies were 0.5 eV off for Schottky and Frenkel pairs, nearly all in halides, and a like calculation of neutral oxygen vacancies was 0.8 eV off."}, "notes": ["Charges from +1 to −1 were calculated, in a supercell of 48 atoms whose images lie 10.5 Å apart. There, at one mean-value k-point, away from Γ, VASP relaxed nine defect structures with PBEsol, and then, with r²SCAN, the best at each charge that the defect held. A relaxation stops, often at its first step in the second functional, once it is predicted to gain under 4 meV more in the first or 8 meV in the second, and that gain is counted. One that runs out of steps may have up to 50 meV left. The size correction (after Kumagai and Oba) uses a static permittivity of 12.1 to 12.3 by axis, from our DFT code's perturbation theory with r²SCAN. That functional gives this crystal a direct gap of only 0.53 eV, so the permittivity is a rough one, from a coarse k-mesh that avoids the points of high symmetry.", "Only the nearest neighbours are listed, so longer bonds may be left out.", "The remaining notes are on the crystal's structure and ground state.", "r²SCAN puts Cu's and Ag's filled d levels too high, so such a compound's gap is typically 0.6 to 1.1 eV too narrow, and can close."], "caution": "Some of these results are doubtful; see the notes after them.", "structure": {"cell": {"a": 5.788, "c": 10.389}, "sites": [["Ag", "2a", 0, 0, 0], ["Cu", "4d", 0, 0.5, 0.25], ["P", "2b", 0, 0, 0.5], ["Se", "8i", 0.2214, 0.2214, 0.3693]], "relaxed_in": "r²SCAN", "starting_structure": "a calculated one from the Alexandria database"}, "values": {"host_band_gap_eV": 1.25, "stable_charges": [1, 0], "further_charges_may_be_stable": true, "transition_levels": [{"charges": "+1/0", "above_valence_band_eV": 1.24, "below_conduction_band_eV": 0.01, "kind": "shallow donor"}], "formation_energy_with_fermi_level_at_valence_band_top_eV": {"+1": 0.47, "0": 1.71}, "formation_energy_with_fermi_level_in_mid_gap_eV": 1.09, "growth_for_these_energies": {"favours_the_defect": "most", "chemical_potentials_from_elements_at_0_K_eV": {"Mg": -3.0, "Cu": -0.29}, "in_equilibrium_with": ["solid Cu₃PSe₄ from the Materials Project", "solid Ag₇PSe₆ from the Materials Project", "solid Mg₂P₂Se₆ from the Materials Project"]}}, "ground_state": {"method": "r²SCAN", "program": "our DFT code", "energy_above_hull_meV_per_atom": 0, "magnetic_order": "none"}, "notes_on_the_results": {"notes": ["Aligned by the mean electrostatic potential, HSE06's valence-band top lies 0.52 eV below r²SCAN's, and its conduction-band bottom 0.21 eV above r²SCAN's, whose gap is 0.53 eV with the supercell's settings. Unless it is said below, a deep level stays put while those edges move, so its depth changes by that edge's shift.", "The level (+1/0) is shallow: no deeper state of its electron was found by a search that began in PBEsol, and a hydrogen-like model with a calculated band mass of 0.13 free-electron masses binds it by roughly 0.012 eV.", "At a charge of +1, it has 4 Se at 2.54 Å, where Cu had 4 Se at 2.40 Å.", "At a charge of −1 the extra electrons spread widely from each of the search's usual starting structures that settled in PBEsol, whose conduction band lies too low. So four distorted starting structures were relaxed again at a k-point where that band lies 0.19 eV higher. The lowest structure that kept those electrons localised gave no such state back at the usual k-point, with its atoms held. A DX centre isn't ruled out.", "With the Fermi level at the valence-band top, the formation energy is 3.60 eV at a charge of −1. By these runs that charge is never stable, and in a larger cell the defect may not keep it."]}, "run_times": {"this_property": ["Our DFT code, r²SCAN single point (8 atoms, 75 k-points): 7 s on 4 vCPUs (AMD EPYC).", "Our DFT code, HSE06 single point with band energies (8 atoms, 5×5×5 k-mesh, bands at 4 k-points): 80 s on 16 vCPUs (AMD EPYC).", "Our DFT code, r²SCAN single point with band energies (8 atoms, 5×5×5 k-mesh, bands at 4 k-points): 10 s on 4 vCPUs (AMD EPYC).", "Our DFT code, r²SCAN DFPT permittivity and Born charges with their ground state (8 atoms, 75 k-points): 11 min on 4 vCPUs (AMD EPYC).", "Our DFT code, r²SCAN DFPT Γ-point phonons with their ground state (8 atoms, 75 k-points): 11 min on 16 vCPUs (AMD EPYC).", "pydefect, finite-size charge corrections, 9 runs: 2 to 3 s each on 4 vCPUs (AMD EPYC), summing to 21 s.", "Its runs, timed or not, include those on the perfect crystal, and any on an element, but not those behind its hull of competing phases."]}}